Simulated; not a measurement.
{"formula": "Ca5Te3O14", "space_group": "Cmce", "property": "refractive index and optical absorption", "method": {"name": "r²SCAN by independent particles, moved to HSE06's gap, without excitons, local fields, phonons or spin–orbit coupling", "program": "dft", "known_error": "In our tests on 54 crystals with direct gaps over 1.2 eV, it missed the refractive index measured below the gap by 3% on average, while Abbe numbers were about a quarter too high, and absorption near the edge was often only half the measured."}, "notes": ["If p, d or f levels of Te form a band edge, spin–orbit coupling mixes them, which can brighten a weak or forbidden transition, though not one that parity forbids, and can shrink the spread between polarisations.", "The onsets share the error of HSE06's gap. In our tests on 150 semiconductors to which it gave 1 to 4 eV, HSE06 missed the measured gap by 0.3 eV on average, and was up to about 1 eV too narrow in ionic ones.", "The remaining notes are on the crystal's structure and ground state.", "The gap in r²SCAN is typically 20 to 30% too narrow, by our tests."], "values": {"refractive_index_at_long_wavelengths": 1.85, "electronic_permittivity": 3.43, "refractive_index_at_589_nm": 1.88, "birefringence_at_long_wavelengths": 0.006, "birefringence_at_589_nm": 0.004, "abbe_number": 40, "onset_of_direct_absorption_at_1_per_μm_eV": 4.31, "onset_above_band_gap_eV": 0.61, "onset_of_direct_absorption_at_10_per_μm_eV": 5.46, "direct_absorption_at_589_nm_per_μm": 0, "efficiency_of_an_ideal_solar_cell_0.5_μm_thick_by_direct_absorption_percent": 0.0}, "structure": {"cell": {"a": 10.443, "b": 10.397, "c": 10.477}, "sites": [["Ca", "4a", 0, 0, 0], ["Ca", "8e", 0.25, 0.0178, 0.25], ["Ca", "8f", 0, 0.2457, 0.7738], ["Te", "4b", 0.5, 0, 0], ["Te", "8c", 0.25, 0.25, 0], ["O", "8f", 0, 0.0552, 0.6695], ["O", "16g", 0.1272, 0.1206, 0.4367], ["O", "16g", 0.143, 0.1798, 0.1295], ["O", "16g", 0.165, 0.1317, 0.8879]], "relaxed_in": "r²SCAN", "starting_structure": "a calculated one from the Materials Project"}, "ground_state": {"method": "r²SCAN", "program": "dft", "energy_above_hull_meV_per_atom": 0, "magnetic_order": "none"}, "notes_on_the_results": {"notes": ["Every transition is moved up by 1.09 eV, which makes the least direct gap 3.81 eV, as in HSE06. The band gap in HSE06 is 3.70 eV, and without phonons nothing is absorbed between the two.", "The transition across r²SCAN's least direct gap, at Γ, is forbidden or nearly so: its Kane energy 2|p|²/m is under 0.01 eV. The first transition at that point whose mean Kane energy is 1 eV or more lies 0.67 eV higher.", "Direct absorption that is under 1 per μm, but can still matter in a thick piece, begins at the least direct gap of 3.81 eV.", "Some polarisation reaches 1 per μm at 4.23 eV, and at 4.48 eV all of them do, a spread of 0.25 eV. By axis, it is first reached at 4.28 eV along a, 4.48 eV along b and 4.23 eV along c.", "Up to 11 eV, the mean ε₂, smoothed, has peaks of 2.0 at 6.8 eV and 5.9 at 10.4 eV."]}, "run_times": {"this_property": ["HSE06 single point with band energies (44 atoms, 3×3×3 k-mesh, bands at 5 k-points): 77 s on 32 vCPUs (AMD EPYC).", "r²SCAN single point with independent-particle optics, 2 runs (44 atoms, 32 k-points): 24 s (1 k-point for the optics, 117 empty bands) and 11 min (175 empty bands) on 16 vCPUs (AMD EPYC).", "Together these used 3.8 vCPU-hours."]}}